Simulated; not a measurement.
{"formula": "Cs3Tl3VBr8", "space_group": "R-3m", "property": "altermagnetism and spin splitting", "method": {"name": "r²SCAN+U+rVV10 (U = 1 eV on V)", "program": "dft", "known_error": "Its classing of a given order agreed with a second analysis for all 137 antiferromagnets in our tests, so it is as sure as the calculated order and structure."}, "notes": ["These values belong to the calculated collinear order, which may well not be the real one, and another order would have others.", "In the calculated order, spins are opposed in all of the V–V pairs at 9.32 Å and in none at 9.85 Å. The real crystal's pattern can be another.", "The values leave out spin–orbit coupling.", "The remaining notes are on the crystal's structure and ground state.", "In our tests on five chlorides and bromides, the gap in r²SCAN with a U was up to 1.5 eV too narrow.", "With spin–orbit coupling a gap in r²SCAN+U+rVV10 is usually too narrow, so it needn't be nearer the real one than the gap without.", "r²SCAN+U+rVV10 can choose the wrong magnetic order, or give one to a crystal that really has none."], "caution": "The crystal's structure or ground state is in some doubt; see the notes after the results.", "structure": {"cell": {"a": 9.854, "c": 22.157}, "sites": [["Cs", "9d", 0.5, 0, 0.5], ["Tl", "9e", 0.5, 0, 0], ["V", "3b", 0, 0, 0.5], ["Br", "6c", 0, 0, 0.2587], ["Br", "18h", 0.1291, 0.8709, 0.5712]], "relaxed_in": "r²SCAN+U+rVV10 (U = 1 eV on V)", "starting_structure": "a calculated one from the Alexandria database"}, "values": {"is_altermagnet": false, "largest_spin_moment_within_a_sphere_μB": 2.64}, "ground_state": {"method": "r²SCAN+U+rVV10", "program": "dft", "energy_above_hull_meV_per_atom": 89, "magnetic_order": "antiferromagnetic", "kind_of_order_is_decided_in_this_method": false}, "notes_on_the_results": {"notes": ["It isn't an altermagnet, since a translation takes one spin's atoms to the other's, which makes the two spins' bands the same at every k-point. None of the orders that were searched is one.", "The remaining notes are on the crystal's structure and ground state.", "The magnetic order is undecided, since the lowest states are too close to rank with confidence. The spins lie 9.3 Å or more apart and hardly couple, so they would be paramagnetic at all but the lowest temperatures.", "The gap depends on the order: in r²SCAN+U+rVV10 and on the same k-points, another state, with a net moment of 3.0 μB per formula unit, has a gap that is 0.09 eV narrower.", "The ground state's band edges weren't searched for again with spin–orbit coupling, so its gap with that may be too wide."]}}